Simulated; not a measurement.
{"formula": "Cu2InGaTe4", "space_group": "I-4", "property": "relaxed structure and formation energy", "method": {"name": "r²SCAN+rVV10", "program": "dft", "known_error": "On compounds with a large volume per atom in our tests, it missed measured formation enthalpies by 0.06 eV per atom and volumes by 1.7% on average. Its competing phases and elements may have used any of our builds. Put on one zero, their energies agreed within 0.13 meV per atom in nine of ten, but about one magnetic run in fifty ended in another state."}, "notes": ["A learned potential took the relaxation's first steps, and DFT finished it. No distortion of lower symmetry was looked for, except any that an order of spins or orbitals brings, so the crystal may be unstable against one.", "The values with spin–orbit coupling rest on a further run, with no atom moved. All the others leave it out.", "The hull is built from a list of measured and predicted phases of these elements, in the same method. Most of those were relaxed by a learned potential and then loosely by DFT, which in a few left the potential's cell as it was.", "In our tests the cohesive energies of 22 transition metals missed by 0.4 eV per atom on average, and a compound carries its elements' errors in proportion.", "A label such as Cu1 counts that element's sites, in the structure's order.", "The formation energy is relative to fcc Cu, fcc In, α-Ga and trigonal Te.", "Our list of phases has no other structure of this formula, so none was compared.", "The relaxed crystal is itself among the listed phases, one from the Materials Project.", "r²SCAN+rVV10 puts Cu's and Ag's filled d levels too high, so such a compound's gap is typically 0.6 to 1.1 eV too narrow, and can close.", "With spin–orbit coupling a gap in r²SCAN+rVV10 is usually too narrow, so it needn't be nearer the real one than the gap without."], "caution": "Some of these results are doubtful; see the notes after them.", "values": {"formation_energy_eV_per_atom": -0.322, "energy_above_hull_meV_per_atom": 4, "cohesive_energy_eV_per_atom": 3.32, "band_gap_eV": 0.64, "gap_is_direct": true, "least_direct_gap_eV": 0.64, "density_g_per_cm3": 6.02, "volume_Å3_per_atom": 28.34, "magnetic_order": "none", "formation_energy_with_spin_orbit_eV_per_atom": -0.315, "band_gap_with_spin_orbit_eV": 0.45, "least_direct_gap_with_spin_orbit_eV": 0.45, "dimensions_of_bonding": 3, "is_polar": false, "nearest_neighbours_Å": {"Cu–Te": 2.56, "Ga–Te": 2.65, "In–Te": 2.8}, "neighbours": {"Cu1": "4 Te at 2.56 Å [CuTe₄ tetrahedron, angles 103 to 113°]", "Cu2": "4 Te at 2.57 Å [CuTe₄ tetrahedron]", "In": "4 Te at 2.80 Å [InTe₄ tetrahedron]", "Ga": "4 Te at 2.65 Å [GaTe₄ tetrahedron]", "Te": "2 Cu at 2.56 and 2.57 Å, 1 Ga at 2.65 Å and 1 In at 2.80 Å"}, "lowest_mixture_of_other_formulas": [{"formula": "CuGaTe2", "space_group": "I-42d", "share_of_atoms": 0.5, "formation_energy_eV_per_atom": -0.32, "structure_is_from": "the Materials Project"}, {"formula": "CuInTe2", "space_group": "I-42d", "share_of_atoms": 0.5, "formation_energy_eV_per_atom": -0.333, "structure_is_from": "the Materials Project"}], "energy_above_that_mixture_meV_per_atom": 4}, "measured": ["Measured on InGa(CuTe2)2 (alloy, I-42d): band gap 1.27 eV (film, optical absorption)."], "structure": {"cell": {"a": 6.096, "c": 12.202}, "sites": [["Cu", "2a", 0, 0, 0], ["Cu", "2c", 0, 0.5, 0.25], ["In", "2b", 0, 0, 0.5], ["Ga", "2d", 0, 0.5, 0.75], ["Te", "8g", 0.2273, 0.2377, 0.1299]], "relaxed_in": "r²SCAN+rVV10", "before_relaxation": {"source": "a calculated one from the Materials Project", "space_group": "I-4", "cell": {"a": 6.17, "c": 12.289}, "sites": [["Cu", "2a", 0, 0, 0], ["Cu", "2c", 0, 0.5, 0.25], ["In", "2b", 0, 0, 0.5], ["Ga", "2d", 0, 0.5, 0.75], ["Te", "8g", 0.2275, 0.2375, 0.13]]}}, "notes_on_the_results": {"notes": ["With a gap as narrow as this crystal's, r²SCAN+rVV10 can put the wrong valley lowest, as it does in Ge.", "Through its 4 Te, each Cu shares corners with 4 Cu (Cu–Te–Cu 114°), 4 In and 4 Ga. Through its 4 Te, In shares corners with 8 Cu and 4 Ga. Through its 4 Te, Ga shares corners with 8 Cu and 4 In.", "No moments survive from a start with parallel spins.", "The band gap is direct, at Γ."]}, "run_times": {"relaxation_and_ground_state": ["The learned potential PET-MAD, first guess at the structure, which DFT may not use (8 atoms): 13 s on 4 vCPUs (AMD EPYC).", "r²SCAN+rVV10 single point, 3 runs (8 atoms): from 8 s (4×4×4 k-mesh) to 19 s (200 k-points) on 4 vCPUs, summing to 43 s.", "r²SCAN+rVV10 single point (8 atoms, 6×6×6 k-mesh): 8 s on 16 vCPUs (AMD EPYC).", "r²SCAN+rVV10 relaxation (8 atoms, 75 k-points, 5 steps): 22 s on 4 vCPUs (Intel Xeon Platinum 8259CL).", "r²SCAN+rVV10 single point with band energies, 2 runs (8 atoms, 5×5×5 k-mesh): 8 s (bands at 3 k-points) and 44 s (bands at 97 k-points) on 4 vCPUs.", "r²SCAN+rVV10+SOC single point with band energies (8 atoms, 4×4×4 k-mesh, bands at 8 k-points): 17 s on 4 vCPUs (AMD EPYC 9R05).", "r²SCAN+rVV10+SOC single point with band energies (8 atoms, 4×4×4 k-mesh, with a search for the band edges over many further k-points): 4 s on one H100 GPU.", "Together these used 12 vCPU-minutes and 4 s of an H100."]}}